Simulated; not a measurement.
{"conductor": "Al3Ti (D022)", "space_group": "I4/mmm (139)", "shape": "a free-standing wire along [110]", "atoms_in_the_bare_cut's_repeat": "Al7Ti3", "nominal_diameter_nm_at_r²SCAN's_lattice": 0.61, "series": ["The wires of Al3Ti (D022) along [110]"], "about": "The ballistic conductance counts the channels that are open along the current, with the atoms at rest. It's the most that this perfect periodic structure could pass, with ideal contacts, and isn't a resistivity: a real line conducts far less once it's longer than a mean free path, and roughness can scatter its surface's states most.", "method": "Plane-wave PAW DFT in VASP, in r²SCAN, PBEsol and RPBE, at 450 eV, with the datasets Al and Ti_pv, about 11 Å of vacuum and no dipole correction. The structure is r²SCAN's, and in PBEsol and RPBE it's scaled evenly to that method's own bulk volume, without being relaxed again. The self-consistent run, which gives the work function, has a Gaussian smearing of 0.06 eV, and k-points that span 60 Å or more. In its fixed potential we took the bands and their slopes at 52 k-points in r²SCAN, on a mesh that is 5 times as fine near the Fermi level. Our own script then continued each level linearly across its cell of that mesh, found the chemical potential at 300 K, and averaged the number of open channels over the electrons' energies. The bulk's values are calculated likewise, along the same direction. The nominal diameter and cross-section are those of a cylinder that holds the conductor's atoms at the bulk's mean volume for an atom. The excess energy is at 0 K, over as much of the bulk crystal as its atoms make, with the rest as Ti metal. That is a lower bound, as the conductor may form a richer compound before it can stand beside that element. 1 fΩ m² is 10⁻¹⁵ Ω m², and one quantum is 77.5 µS.", "structure_found_by": "Of the round cuts of about this diameter through the crystal, we took the one that breaks the fewest bonds for its girth and keeps near the formula, by a count of bonds and not by DFT. It keeps r²SCAN's bulk lattice along its axis, in the shortest repeat. PBEsol relaxed all its atoms, both as cut and from a shaken start with no symmetry. The shaken one ended no lower, to within 5 meV, so r²SCAN then relaxed the other. Longer repeats and other packings weren't searched, so it needn't be the lowest form, and a real wire might reconstruct or break up. r²SCAN's relaxation has 0.1 eV of smearing, and k-points that span 80 Å or more. With those it also tried a start with parallel moments and one with mixed signs. The cell is 0.405 eV lower with moments, so it was relaxed again with them, and the other methods start from those. Each method's final run also started from larger moments, whose state is taken, with no further relaxation, if it's over 3 meV lower. r²SCAN was also searched again with its final run's settings, from parallel and mixed moments, and the lowest settled state is taken if it's over 3 meV lower, in that method alone and with no further relaxation. Another magnetic order may be lower still.", "tests": "Our sums gave free electrons' exact conductance within 1% in one, two and three dimensions, but they can miscount at a node or a small gap, usually upwards, unless the mesh there is very fine. Several metals' bulk conductances are within about 1% of those that a second code, our DFT code, gave by another method, and CoSi's and CuAl2's within 3%. A finer mesh moved most tested bulks' by at most about 1%. In six wires, of Cu, Ru, Mo, NiAl, CoSi and NbAs, a cutoff of 600 eV, 5 Å more vacuum or denser k-points in the self-consistent run moved r²SCAN's conductance by at most 1.3%, its excess energy by 0.2% and its work function by 0.09 eV (2%). Two other settings matter more. ", "lab_check": "The conductance hasn't been checked against measurements. The work functions missed our check, on 24 clean faces of ten elements, in films of 1.5 nm or more, against Derry, Kern and Worth's recommended values (as arXiv:1902.07811 quotes them). On average r²SCAN's were 0.28 eV (5.9%) off, PBEsol's 0.20 eV (4.2%) and RPBE's 0.41 eV (8.7%), mostly too low, where our mark was 5%. Their changes between faces were 38 to 43% off, against a mark of 35%, though about 89% had the right sign.", "doubts": ["Some of these results are doubtful; see the notes after them."], "results": {"r²SCAN": {"ballistic_conductance_along": {"[110]": {"in_quanta_of_2e2_over_h": 1.35, "per_area_of_the_cross_section_per_fOhm_m2": 0.362, "the_bulk's_per_fOhm_m2": 0.494, "over_the_bulk's": 0.733, "quanta_with_the_chemical_potential_shifted_by_eV": {"-0.2": 2.58, "-0.1": 2.39, "+0.1": 1.04, "+0.2": 1.58}, "percent_in_the_up_spin": 59, "conductivity_over_the_bulk's_if_all_states_had_one_lifetime": 0.447}}, "density_of_states_at_the_chemical_potential_per_eV_and_atom_of_the_conductor": 0.381, "the_bulk's_density_of_states": 0.395, "work_function_eV": 4.01, "excess_energy_eV_per_atom": 1.298, "excess_energy_per_nominal_surface_J_m2": 2.02, "moments_in_the_atoms'_spheres_muB": {"least": -0.01, "most": 1.48, "sum": 3.38}}, "PBEsol": {"lengths_scaled_by": 0.999, "ballistic_conductance_along": {"[110]": {"in_quanta_of_2e2_over_h": 2.99, "per_area_of_the_cross_section_per_fOhm_m2": 0.803, "the_bulk's_per_fOhm_m2": 0.49, "over_the_bulk's": 1.64, "quanta_with_the_chemical_potential_shifted_by_eV": {"-0.2": 2.0, "-0.1": 2.37, "+0.1": 2.62, "+0.2": 2.46}, "percent_in_the_up_spin": 57, "conductivity_over_the_bulk's_if_all_states_had_one_lifetime": 0.954}}, "density_of_states_at_the_chemical_potential_per_eV_and_atom_of_the_conductor": 0.915, "the_bulk's_density_of_states": 0.424, "work_function_eV": 3.94, "excess_energy_eV_per_atom": 1.374, "excess_energy_per_nominal_surface_J_m2": 2.14, "moments_in_the_atoms'_spheres_muB": {"least": 0.0, "most": 1.0, "sum": 2.43}}, "RPBE": {"lengths_scaled_by": 1.0133, "ballistic_conductance_along": {"[110]": {"in_quanta_of_2e2_over_h": 2.8, "per_area_of_the_cross_section_per_fOhm_m2": 0.731, "the_bulk's_per_fOhm_m2": 0.479, "over_the_bulk's": 1.53, "quanta_with_the_chemical_potential_shifted_by_eV": {"-0.2": 2.01, "-0.1": 2.17, "+0.1": 2.86, "+0.2": 2.55}, "percent_in_the_up_spin": 56, "conductivity_over_the_bulk's_if_all_states_had_one_lifetime": 0.946}}, "density_of_states_at_the_chemical_potential_per_eV_and_atom_of_the_conductor": 0.768, "the_bulk's_density_of_states": 0.438, "work_function_eV": 3.81, "excess_energy_eV_per_atom": 1.156, "excess_energy_per_nominal_surface_J_m2": 1.75, "moments_in_the_atoms'_spheres_muB": {"least": -0.01, "most": 1.09, "sum": 2.63}}}, "agreement_on_the_conductance_per_area": {"[110]": {"range_across_methods_as_percent_of_their_mean": 70, "it_is": "above the bulk's in some methods, and below it in others"}}, "inside_the_wire": {"about": "In r²SCAN. The shares of the conductance along [110] weigh each state by its projections on the atoms' spheres, which favour d orbitals.", "a_bond_joins_atoms_of_the_ideal_cut_within_A": 3.24, "percent_of_the_bulk's_bonds_lost": 47, "mean_change_in_a_bond's_length_percent": -2.3, "widest_distance_across_between_nuclei_A": 5.7, "percent_of_atoms_that_lost_a_bond": 100, "percent_of_the_conductance_on_those": 100}, "structure_in_r²SCAN": {"repeat_A": [[5.4056, 0.0, 0.0]], "currents'_directions": {"[110]": [1.0, 0.0, 0.0]}, "atoms_A": [["Ti", 0.0, 4.175, 6.505], ["Al", 2.703, 4.175, 6.228], ["Al", 1.415, 5.536, 8.349], ["Al", 3.991, 5.536, 8.349], ["Al", 3.991, 2.814, 8.349], ["Al", 1.415, 2.814, 8.349], ["Ti", 2.703, 6.843, 6.43], ["Ti", 2.703, 1.507, 6.43], ["Al", 0.0, 7.026, 6.661], ["Al", 0.0, 1.324, 6.661]], "their_moments_muB": [0.53, -0.01, -0.01, -0.01, -0.01, -0.01, 1.46, 1.46, -0.01, -0.01]}, "notes_on_the_results": {"doubts": ["It has moments in r²SCAN, unlike the bulk in these runs. r²SCAN tends to overestimate a metal's moments, so they may be too large or spurious.", "In r²SCAN the conductance changes by over half within 0.1 eV of the chemical potential, so a small error in the levels would move it much."]}, "run_times": ["r²SCAN relaxation of a bulk crystal, in VASP, 4 runs (2 to 4 atoms): 20 to 144 s each on 16 vCPUs (AMD EPYC, Intel Xeon).", "r²SCAN bands of a bulk crystal, in VASP (4 atoms): 1,360 s on 32 vCPUs (Intel Xeon).", "PBEsol relaxation of a bulk crystal, in VASP, 4 runs (2 to 4 atoms): 11 to 29 s each on 16 vCPUs (AMD EPYC, Intel Xeon).", "PBEsol bands of a bulk crystal, in VASP (4 atoms): 480 s on 32 vCPUs (AMD EPYC).", "RPBE relaxation of a bulk crystal, in VASP, 4 runs (2 to 4 atoms): 8 to 50 s each on 16 vCPUs (AMD EPYC, Intel Xeon).", "RPBE bands of a bulk crystal, in VASP (4 atoms): 1,020 s on 32 vCPUs (AMD EPYC).", "PBEsol relaxation of a wire, in VASP, 2 runs (10 atoms): 72 to 84 s each on 32 vCPUs (Intel Xeon).", "r²SCAN relaxation of a wire, in VASP, 2 runs (10 atoms): 218 to 226 s each on 32 vCPUs (AMD EPYC, Intel Xeon).", "r²SCAN single point of a wire, in VASP, 5 runs (10 atoms): 141 to 296 s each on 32 vCPUs (AMD EPYC, Intel Xeon).", "r²SCAN relaxation of a wire, in VASP, which ended unfinished (10 atoms): 493 s on 32 vCPUs (Intel Xeon).", "r²SCAN bands of a wire, in VASP (10 atoms): 485 s on 32 vCPUs (AMD EPYC).", "r²SCAN single point of a bulk crystal, in VASP, 2 runs (2 to 4 atoms): 26 to 271 s each on 16 vCPUs (Intel Xeon).", "PBEsol bands of a wire, in VASP (10 atoms): 323 s on 32 vCPUs (AMD EPYC).", "PBEsol single point of a wire, in VASP (10 atoms): 57 s on 32 vCPUs (AMD EPYC).", "PBEsol single point of a bulk crystal, in VASP, 2 runs (2 to 4 atoms): 15 to 86 s each on 16 vCPUs (Intel Xeon).", "RPBE bands of a wire, in VASP (10 atoms): 613 s on 32 vCPUs (AMD EPYC).", "RPBE single point of a wire, in VASP (10 atoms): 76 s on 32 vCPUs (AMD EPYC).", "RPBE single point of a bulk crystal, in VASP, 2 runs (2 to 4 atoms): 20 to 83 s each on 16 vCPUs (AMD EPYC)."]}